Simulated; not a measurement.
{"formula": "GaAlO3", "space_group": "Pna2_1", "property": "phonon spectrum", "method": {"name": "harmonic phonons by finite displacements in r²SCAN", "program": "The DFT code for the forces and phonopy 4.13 for the interpolation, with our own scripts for the force constants and sums", "known_error": "In our tests of r²SCAN on insulators without moments, the highest optical frequency at Γ, without any longitudinal shift, was typically 1.3% from the measured one (91 crystals) and the entropy at 298 K 1.2% (62), with nine in ten within about 6 and 4%, but one soft polar mode was 30% too low."}, "notes": ["The force constants are from frozen waves at 8 distinct wavevectors, on a superlattice that is at least 9 Å across.", "The LO–TO splitting is from Born charges and ε∞ found by perturbation theory with r²SCAN.", "The optical frequencies at Γ are without the shift of the longitudinal modes.", "On a superlattice under 10 Å across the displacements may be off by 5% or more, since it has few of the long waves on which they rest.", "The sums over the modes are given whether or not the crystal survives to each temperature, and leave out anharmonicity and thermal expansion.", "An instability between the calculated wavevectors could be missed, as could a weak one to a uniform strain.", "The Debye temperature is that of a Debye spectrum with the same mean frequency, and can lie far from the usual one, which rests on the sound waves.", "The dispersion's lines are in the reciprocal axes of the conventional cell, and run from Γ up to the wave that doubles the primitive cell. A point with * is interpolated, which is least sure for the lowest branches, and can make a real mode imaginary. At ζ = 0 the longitudinal modes have their shift for that direction. On a superlattice under 10 Å across, a low mode with * can be off by half or more, as one was in our test of HfVGe. Only the lowest and the highest modes are listed, and … stands for the rest.", "Wavevectors q are in the reciprocal axes of the conventional cell.", "The remaining notes are on the crystal's structure and ground state.", "The gap in r²SCAN is typically 20 to 30% too narrow, by our tests."], "values": {"has_imaginary_modes": false, "highest_frequency_cm-1": 882, "optical_frequencies_at_gamma_cm-1": [96, 113, 129, 129, 130, 133, 144, 156, 165, 167, 172, 179, 184, 186, 192, 203, 211, 213, 226, 228, 230, 237, 238, 253, 256, 258, 268, 271, 272, 273, 275, 284, 289, 290, 290, 296, 316, 317, 321, 333, 336, 339, 352, 355, 355, 356, 362, 365, 366, 371, 377, 395, 402, 404, 410, 415, 424, 424, 429, 431, 433, 441, 443, 446, 455, 474, 478, 480, 485, 487, 497, 499, 504, 512, 515, 521, 522, 525, 532, 539, 539, 566, 572, 580, 599, 602, 605, 629, 634, 634, 652, 659, 663, 673, 685, 694, 704, 704, 705, 706, 712, 724, 737, 737, 747, 748, 754, 761, 770, 772, 778, 786, 788, 806, 807, 823, 858], "highest_longitudinal_frequency_at_gamma_cm-1": 882, "frequencies_at_zone_boundary_cm-1": {"q = (0, 0, 1/2)": [63, 63, 74, 74, 127, 127, 138, 138, 147, 147, 150, 150, 165, 165, 178, 178, 188, 188, 209, 209, 217, 217, 229, 229, 231, 231, 248, 248, 260, 260, 266, 266, 280, 280, 293, 293, 304, 304, 312, 312, 321, 321, 341, 341, 344, 344, 352, 352, 358, 358, 365, 365, 385, 385, 398, 398, 406, 406, 419, 419, 421, 421, 440, 440, 446, 446, 465, 465, 473, 473, 482, 482, 491, 491, 507, 507, 510, 510, 523, 523, 525, 525, 540, 540, 574, 574, 604, 604, 625, 625, 632, 632, 649, 649, 660, 660, 684, 684, 695, 695, 701, 701, 714, 714, 743, 743, 750, 750, 756, 756, 763, 763, 775, 775, 786, 786, 815, 815, 866, 866], "q = (0, 1/2, 0)": [76, 76, 96, 96, 121, 121, 135, 135, 145, 145, 156, 156, 173, 173, 177, 177, 186, 186, 192, 192, 230, 230, 235, 235, 245, 245, 256, 256, 260, 260, 267, 267, 271, 271, 289, 289, 292, 292, 305, 305, 318, 318, 330, 330, 340, 340, 357, 357, 364, 364, 377, 377, 382, 382, 404, 404, 416, 416, 422, 422, 427, 427, 433, 433, 446, 446, 454, 454, 463, 463, 481, 481, 493, 493, 507, 507, 514, 514, 521, 521, 532, 532, 550, 550, 579, 579, 589, 589, 618, 618, 633, 633, 645, 645, 664, 664, 685, 685, 698, 698, 711, 711, 720, 720, 730, 730, 746, 746, 750, 750, 768, 768, 773, 773, 795, 795, 808, 808, 874, 874], "q = (0, 1/2, 1/2)": [90, 90, 100, 100, 113, 113, 119, 119, 156, 156, 162, 162, 171, 171, 183, 183, 185, 185, 202, 202, 219, 219, 229, 229, 249, 249, 251, 251, 254, 254, 266, 266, 283, 283, 285, 285, 291, 291, 304, 304, 314, 314, 334, 334, 343, 343, 351, 351, 360, 360, 374, 374, 388, 388, 403, 403, 419, 419, 425, 425, 428, 428, 434, 434, 445, 445, 451, 451, 459, 459, 480, 480, 502, 502, 504, 504, 515, 515, 520, 520, 525, 525, 545, 545, 581, 581, 594, 594, 613, 613, 644, 644, 648, 648, 678, 678, 683, 683, 687, 687, 698, 698, 716, 716, 742, 742, 745, 745, 758, 758, 767, 767, 776, 776, 787, 787, 796, 796, 879, 879], "q = (1/2, 0, 0)": [108, 108, 131, 131, 132, 132, 147, 147, 150, 150, 158, 158, 175, 175, 177, 177, 198, 198, 205, 205, 212, 212, 214, 214, 241, 241, 250, 250, 260, 260, 269, 269, 279, 279, 284, 284, 293, 293, 308, 308, 317, 317, 335, 335, 338, 338, 344, 344, 349, 349, 372, 372, 384, 384, 384, 384, 409, 409, 414, 414, 423, 423, 428, 428, 445, 445, 449, 449, 461, 461, 476, 476, 485, 485, 504, 504, 515, 515, 532, 532, 534, 534, 563, 563, 591, 591, 598, 598, 613, 613, 621, 621, 648, 648, 669, 669, 686, 686, 693, 693, 694, 694, 707, 707, 737, 737, 752, 752, 757, 757, 757, 757, 781, 781, 810, 810, 828, 828, 848, 848], "q = (1/2, 1/2, 0)": [113, 113, 116, 116, 140, 140, 141, 141, 158, 158, 160, 160, 176, 176, 185, 185, 197, 197, 212, 212, 220, 220, 220, 220, 242, 242, 250, 250, 260, 260, 262, 262, 282, 282, 293, 293, 300, 300, 307, 307, 308, 308, 326, 326, 339, 339, 343, 343, 357, 357, 364, 364, 380, 380, 389, 389, 406, 406, 414, 414, 416, 416, 434, 434, 439, 439, 443, 443, 468, 468, 478, 478, 489, 489, 491, 491, 524, 524, 527, 527, 540, 540, 561, 561, 595, 595, 598, 598, 617, 617, 617, 617, 651, 651, 661, 661, 679, 679, 688, 688, 699, 699, 716, 716, 734, 734, 743, 743, 756, 756, 763, 763, 789, 789, 811, 811, 834, 834, 838, 838], "q = (1/2, 1/2, 1/2)": [117, 117, 122, 122, 138, 138, 139, 139, 150, 150, 171, 171, 173, 173, 176, 176, 202, 202, 202, 202, 218, 218, 226, 226, 233, 233, 252, 252, 269, 269, 271, 271, 280, 280, 288, 288, 297, 297, 310, 310, 313, 313, 326, 326, 331, 331, 339, 339, 366, 366, 367, 367, 380, 380, 383, 383, 410, 410, 417, 417, 421, 421, 421, 421, 447, 447, 449, 449, 463, 463, 466, 466, 483, 483, 505, 505, 523, 523, 526, 526, 541, 541, 560, 560, 593, 593, 597, 597, 615, 615, 624, 624, 645, 645, 665, 665, 678, 678, 685, 685, 710, 710, 715, 715, 731, 731, 740, 740, 756, 756, 757, 757, 797, 797, 809, 809, 834, 834, 837, 837], "q = (1/2, 0, 1/2)": [118, 118, 118, 118, 136, 136, 136, 136, 159, 159, 159, 159, 178, 178, 178, 178, 205, 205, 205, 205, 217, 217, 217, 217, 235, 235, 235, 235, 266, 266, 266, 266, 279, 279, 279, 279, 303, 303, 303, 303, 325, 325, 325, 325, 336, 336, 336, 336, 368, 368, 368, 368, 386, 386, 386, 386, 414, 414, 414, 414, 424, 424, 424, 424, 449, 449, 449, 449, 464, 464, 464, 464, 490, 490, 490, 490, 528, 528, 528, 528, 547, 547, 547, 547, 594, 594, 594, 594, 618, 618, 618, 618, 657, 657, 657, 657, 684, 684, 684, 684, 708, 708, 708, 708, 740, 740, 740, 740, 759, 759, 759, 759, 795, 795, 795, 795, 840, 840, 840, 840]}, "dispersion_cm-1": {"(ζ, 0, 0)": {"ζ = 0": [0, 0, 0, 96, 113, 129, 130, 133, 140, 144, 161, 165, 167, 172, 179, 186, 187, "…", 806, 807, 823, 855, 881], "ζ = 1/4*": [62, 78, 116, 122, 129, 132, 139, 141, 146, 148, 157, 162, 163, 169, 175, "…", 810, 817, 821, 844, 872], "ζ = 1/2": [108, 108, 131, 131, 132, 132, 147, 147, 150, 150, 158, 158, 175, 175, 177, 177, 198, 198, 205, 205, 212, 212, 214, 214, 241, 241, 250, 250, 260, 260, "…", 757, 757, 781, 781, 810, 810, 828, 828, 848, 848]}, "(0, ζ, 0)": {"ζ = 0": [0, 0, 0, 96, 113, 129, 129, 130, 134, 144, 156, 165, 171, 172, 179, 184, 186, "…", 790, 807, 823, 858, 882], "ζ = 1/4*": [41, 46, 77, 102, 114, 126, 127, 130, 139, 149, 154, 159, 168, 172, 178, "…", 792, 807, 816, 864, 880], "ζ = 1/2": [76, 76, 96, 96, 121, 121, 135, 135, 145, 145, 156, 156, 173, 173, 177, 177, 186, 186, 192, 192, 230, 230, 235, 235, 245, 245, 256, 256, 260, 260, "…", 768, 768, 773, 773, 795, 795, 808, 808, 874, 874]}, "(0, 0, ζ)": {"ζ = 0": [0, 0, 0, 96, 113, 129, 129, 133, 138, 144, 156, 166, 167, 172, 179, 184, 188, "…", 788, 806, 823, 858, 872], "ζ = 1/4*": [33, 39, 72, 88, 101, 129, 135, 136, 136, 142, 158, 162, 168, 175, 179, "…", 787, 809, 821, 861, 871], "ζ = 1/2": [63, 63, 74, 74, 127, 127, 138, 138, 147, 147, 150, 150, 165, 165, 178, 178, 188, 188, 209, 209, 217, 217, 229, 229, 231, 231, 248, 248, 260, 260, "…", 763, 763, 775, 775, 786, 786, 815, 815, 866, 866]}}, "density_of_states": {"bin_width_cm-1": 50, "percent_of_modes": [0, 1, 6, 7, 7, 9, 7, 8, 9, 7, 7, 4, 5, 6, 6, 6, 3, 1]}, "mean_frequency_cm-1": 440, "mean_frequency_by_element_cm-1": {"Ga": 237, "Al": 446, "O": 507}, "debye_temperature_of_the_mean_frequency_K": 845, "widest_gap_cm-1": 0, "zero_point_energy_meV_per_atom": 81.9, "vibrational_free_energy_meV_per_atom": {"50 K": 82, "100 K": 81, "200 K": 76, "298 K": 64, "600 K": -5, "1000 K": -149}, "vibrational_entropy_J_per_K_mol_atoms": {"50 K": 0.5, "100 K": 2.5, "200 K": 8.4, "298 K": 14.4, "600 K": 28.4, "1000 K": 40.3}, "isochoric_heat_capacity_J_per_K_mol_atoms": {"50 K": 1.3, "100 K": 5.2, "200 K": 12.5, "298 K": 17.1, "600 K": 22.4, "1000 K": 24.0}, "isochoric_specific_heat_at_298_K_J_per_g_K": 0.592, "mean_on_site_force_constant_N_per_m": {"Ga": 303, "Al": 377, "O": 278}, "rms_displacement_along_one_axis_at_298_K_Å": {"Ga": 0.063, "Al": 0.06, "O": 0.069}, "rms_displacement_along_one_axis_at_0_K_Å": {"Ga": 0.036, "Al": 0.042, "O": 0.051}, "rms_displacement_by_axis_at_298_K_Å": {"Ga": {"a": 0.061, "b": 0.065, "c": 0.063}, "Al": {"a": 0.059, "b": 0.06, "c": 0.062}, "O": {"a": 0.067, "b": 0.069, "c": 0.071}}}, "structure": {"cell": {"a": 4.931, "b": 8.504, "c": 9.164}, "sites": [["Ga", "4a", 0.1726, 0.032, 0], ["Ga", "4a", 0.19, 0.3516, 0.2147], ["Al", "4a", 0.171, 0.3457, 0.7979], ["Al", "4a", 0.1863, 0.6634, 0.9933], ["O", "4a", 0.0064, 0.173, 0.8577], ["O", "4a", 0.009, 0.4894, 0.3686], ["O", "4a", 0.0236, 0.824, 0.8801], ["O", "4a", 0.1439, 0.3354, 0.604], ["O", "4a", 0.1572, 0.6706, 0.629], ["O", "4a", 0.1568, 0.0072, 0.5977]], "relaxed_in": "r²SCAN", "starting_structure": "a calculated one from the Materials Project"}, "ground_state": {"method": "r²SCAN", "program": "dft", "energy_above_hull_meV_per_atom": 27, "magnetic_order": "none"}, "notes_on_the_results": {"notes": ["The zone's boundary is listed only where a wave doubles the cell. The softest mode there has 55% of its kinetic energy on Ga, 29% on O and 16% on Al, and moves the atoms mostly along a.", "The spectrum has no gap wider than 6 cm⁻¹."]}, "run_times": {"this_property": ["r²SCAN single point (40 atoms, 32 k-points): 59 s on 4 vCPUs (AMD EPYC).", "r²SCAN single point, 271 runs: from 15 s (40 atoms, 32 k-points) to 1.8 min (80 atoms, 16 k-points) on 16 vCPUs, summing to 2.5 h.", "r²SCAN DFPT permittivity and Born charges with their ground state (40 atoms, 24 k-points, further k-points of its own for the field's response): 4.6 min on 4 vCPUs (AMD EPYC 7R43).", "phonopy, phonon spectrum and thermal properties from given force constants (40 atoms): 21 s on 4 vCPUs (Intel Xeon).", "phonopy, phonon density of states from given force constants (40 atoms): 3 s on 4 vCPUs (Intel Xeon).", "phonopy, phonon dispersion from given force constants (40 atoms): 2 s on 4 vCPUs (Intel Xeon).", "Together these used 40 vCPU-hours."]}}